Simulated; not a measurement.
{"formula": "PdSbF6", "space_group": "Fm-3m", "property": "optical response and colour of a metal", "method": {"name": "r²SCAN", "program": "dft", "known_error": "In our tests on 21 metals, its reflectance near 633 nm missed the measured one by 4 percentage points in the median, but by 19 to 28 in copper, TiN and AuAl₂, and in an earlier test by 38 in VN."}, "notes": ["The spectrum is that of independent particles, without local fields or spin–orbit coupling. The free electrons' damping isn't calculated, but taken as 0.1 eV. The transitions between bands are smeared by 0.1 eV, and their lifetimes, which would smooth peaks and dips, are left out.", "A reflectance is a flat surface's at normal incidence, and the colour is that of its mirror reflection in daylight. They and ε are means over polarisations. The film is free-standing and has that mean ε, and the sunlight is AM1.5G. The sphere is far smaller than the wavelength, and a value for a range is a mean over photon energy. The dip is the lowest clear local minimum from 390 to 750 nm, and its place is only rough.", "These are the figures of the magnetic order that is given, and can change much with that order. The plasma energy and colour can be far off if the moments are false.", "The remaining notes are on the crystal's structure and ground state.", "Without a U, r²SCAN can turn an insulating oxide or halide with moments into a metal.", "r²SCAN can give a metal moments that are too large, or that the real one lacks, and can choose the wrong order."], "caution": "Some of these results are doubtful; see the notes after them.", "structure": {"cell": {"a": 8.4}, "sites": [["Pd", "4a", 0, 0, 0], ["Sb", "4b", 0.5, 0.5, 0.5], ["F", "24e", 0.2678, 0, 0]], "relaxed_in": "r²SCAN", "starting_structure": "a calculated one from the Alexandria database"}, "values": {"unscreened_plasma_energy_of_free_electrons_eV": null, "lowest_plasmon_eV": null, "interband_onset_eV": null, "reflectance_percent": {"450 nm": 5, "550 nm": 2, "633 nm": 2, "650 nm": 3}, "permittivity_at_633_nm": {"ε1": 0.78, "ε2": 0.49}, "dip_in_reflectance": {"wavelength_nm": 590, "reflectance_percent": 1}, "interband_ε2": {"0.5 eV": 22, "0.75 eV": 9.4, "1 eV": 5.6, "1.25 eV": 1.5, "1.5 eV": 0.4, "2 eV": 0.48, "3 eV": 1.7, "5 eV": 0.3}, "colour_CIELAB": {"L*": 16, "a*": 8, "b*": -20, "C*": 21}, "sunlight_absorbed_by_an_opaque_piece_percent": 65, "daylight_through_a_10_nm_film_percent": 94, "absorption_of_a_small_sphere_in_water_um2_per_um3": {"400 to 700 nm": 8.4, "700 to 1350 nm": 32}, "mean_interband_ε2_from_800_to_2500_nm": 6.3}, "ground_state": {"method": "r²SCAN", "program": "dft", "energy_above_hull_meV_per_atom": 96, "magnetic_order": "ferromagnetic"}, "notes_on_the_results": {"notes": ["In this method it is a semimetal, whose few free carriers depend on how the Fermi level is smeared. Their plasma energy comes out about 1.1 eV, which is too rough to count as a value, and the plasmon gets none either.", "Up to 8 eV, the mean ε₂ of the transitions between bands has local peaks of 1.7 at 3.1 eV, 0.32 at 4.9 eV and 1.7 at 6.7 eV. It is already over 1 at 0.3 eV, the lowest energy that is looked at, so no onset is given. But it falls under 1 higher up. Counting only energies below 5 eV, it stays there longest from 1.32 eV, and that stretch ends at 2.75 eV.", "Between 0.5 and 5 eV, a small sphere of it in water absorbs with its most prominent peak at 1.30 eV, where its cross-section for each volume is 110 μm² per μm³ and ε is −3.2 + 1.2i. The sphere's plasmon needs ε₁ near −3.5 and a small ε₂."]}, "run_times": {"this_property": ["r²SCAN single point with independent-particle optics (8 atoms, 9×9×9 k-mesh, 88 bands, k·p interpolation between the k-points, spin-polarised): 48 s on 4 vCPUs (AMD EPYC)."]}}